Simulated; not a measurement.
{"property": "capture of carriers at a defect's level", "host": "β-Si₃N₄", "formula": "Si3N4", "space_group": "P6_3/m", "defect": "Hf on a site of Si next to O on a site of N", "symbol": "Hf_Si–O_N", "level": "(-1/-2)", "lies_on": "site 1 of N's 2 kinds (3 Si at a mean 1.73 Å in the crystal)", "method": "Every value is calculated by DFT, and not measured, in our plane-wave PAW DFT code. Each is under its method's name: the screened hybrid HSE06; DD-r²SCAN, which is r²SCAN with a share of 1/ε∞ = 0.248 of unscreened exact exchange; the middle-range hybrid HISS; or plain r²SCAN, whose gap is too narrow. The cell has 168 sites, on r²SCAN's lattice, with one mean-value k-point and smooth cutoffs centred on 510 eV (HSE06 and HISS) and 540 eV (DD-r²SCAN and r²SCAN). Each charge's start came from a search of many sites, shapes and spins in r²SCAN and HSE06, on an earlier build. HSE06 relaxed those starts. To find two states that a downhill path joins, one charge's structure is then given the other charge and relaxed. Each method relaxed both states at those spins, and followed each along the line through the minima, with closed shells kept unpolarised. Lower electronic states were searched for at both minima's structures, and not at the other points. The points take a looser SCF tolerance than the default, which moved a test's energy by under 0.2 meV. Where the carrier leaves its orbital on the defect, the difference of the two curves is extended as a straight line. Levels have Kumagai and Oba's correction (Phys. Rev. B 89, 195205), and count from that method's own band edges. The ions beyond the cell are added, as a second vibration that a point charge displaces, to the relaxation energies, Huang–Rhys factors, light, barriers and cross-sections. Cross-sections follow Alkauskas, Yan and Van de Walle (Phys. Rev. B 90, 075202), on each method's anharmonic curves. All take HSE06's electron–phonon coupling with the bands within 26 meV of the edge, uncorrected for the cell's charge, and a point charge's Sommerfeld factor at HSE06's harmonic mean mass. That analysis is by our own code. There is no spin–orbit coupling, dispersion term, vibrational entropy or narrowing of the gap by vibrations.", "lab_check": {"result": "This kind missed most of the marks that were set before it was compared with measurements. Only its levels passed. The figures are HSE06's, mostly for Si, Ge and GaN, and no gate oxide or silicon nitride was checked.", "levels": "Passed in HSE06 and DD-r²SCAN, and missed in the other two. 55 of 57 were found, and missed by 0.13 eV on average (10% of the gap), and by up to 0.67. DD-r²SCAN's missed by 0.13, HISS's by 0.18 and r²SCAN's by 0.28. Differences within a host missed by 0.14 eV, which is 90% of their mean size, though those over 0.2 eV had the right sign in 93% of pairs. The only three in oxides (Ga₂O₃ and ZnO) were all about 0.4 eV too shallow (34 to 71% of their depth). HSE06's gaps of GaN and AlN are 8% too narrow, and the other hybrids' 5 to 16% too wide. Oxides' gaps may be further off.", "relaxation_energies": "Missed. 20 were too large by 0.17 eV on average (53% of the measured mean), as an offset and not a factor, and the other hybrids' were larger still. In GaN about 0.07 eV of that comes from how the measured ones are defined. Changes within a host were good to 28%, and those over 0.1 eV had the right sign in 96% of pairs. Ten phonon energies were 37% too low, largely as they leave out the ions beyond the cell.", "light": "Missed. All 16 energies were too low, by 0.45 eV on average (17%; DD-r²SCAN's missed by 12% and HISS's by 11%) and by up to 1.3 in ZnO, though changes over 0.2 eV within a host all had the right sign. Ten widths in GaN were within 11% on average, but their order was unreliable.", "cross_sections": "Missed badly. 30 of 44 got a value. The 16 that release under three times their relaxation energy were off by a median factor of 10, and by up to 10⁵. The other 14 were off by a median factor of about 6,000, and by up to 10¹⁰ or more, nearly all too low, as were all 7 at attractive centres.", "barriers": "Missed. The cross-sections' own had a value for only 11, which missed by 0.02 eV on average, or as much as their size. Of the 16 classical barriers on the curves, 8 were under 0.1 eV, and the rest were 0.12 to 2.3 eV. So a high barrier or a small cross-section here doesn't show that the real capture is slow."}, "known_error": "A random sample, of 69 levels of 25 defects, was repeated in HSE06 in a cell about twice as large, at one k-point. In gaps over 2 eV the levels moved by 0.3% of the gap on average, the relaxation energies by 1.5% of their mean and the barriers by 5% of theirs. In narrower gaps those were 1.3%, 7% and 27%, the last mostly in a few cases. Cross-sections typically moved under twofold, but at worst by over 10⁵ (in Ge). By the later, fuller set of those repeats, about one in nine distances between the minima, and one in seven Huang–Rhys factors, moved by 10% or more. Searching 26 crossings in all coordinates changed their barriers by about 20% of their mean, and lowered 5 by over 0.1 eV. In a small cell, VASP's HSE06 repeated 172 sums of the two relaxation energies to 0.3% of their mean in the wider gaps, and to 0.5% in the narrower. In one more it ended in another electronic state, and was 55% higher. A barrier that rests on an extended curve is rough. Searching 61 defects again, with three times the random moves, found a lower state at 7 of their 183 stable charges (4%).", "definitions": "Q is the mass-weighted distance along the straight line from the higher charge's minimum (x = 0) to the lower's (x = 1). A charge's relaxation energy is its energy at the other's structure above its own minimum. Its phonon energy is from the cell's curvature along Q about that minimum, and its Huang–Rhys factor counts the phonons in its relaxation. A barrier on the curves is the least classical energy at which the two states meet, with the carrier at its band's edge. Tunnelling or a crossing off the line can make a real activation energy far lower, and a repulsive centre's field adds to it. Marcus's is (released − λ)²/4λ, for the mean relaxation energy λ, where the two are within twofold. A capture is inverted if it releases more than the final charge's relaxation energy. Light's energies are vertical ones, between the level and that band's edge. They're given where they lie in the gap and both charges keep the carrier on the defect, and don't show that it glows. A width is at half height, for a Gaussian. It takes one vibration along the line for all those in the cell, and so is narrower than they would give wherever soft and stiff ones both take part. A cross-section is for direct capture by many phonons alone, into one final structure, and is the coefficient over √(3kT/m), with the density-of-states mass. It leaves out capture through excited or hydrogen-like states, other vibrations, Auger capture and light, so a real one can be far larger. The carrier is taken to be in its band, though many oxides trap holes by themselves. A host's atom between the sites, with an empty site beside it, has sometimes just swung aside by about 1 Å, with its bonds whole. A small v is a vacancy.", "notes_with_values_in_HSE06_unless_they_name_another_method": ["Some of these results are doubtful; see the notes after them."], "band_gap_eV": {"HSE06": 5.77, "DD-r²SCAN": 6.95, "HISS": 6.62, "r²SCAN": 4.99}, "level_above_valence_band_eV": {"HSE06": 5.4, "DD-r²SCAN": 5.98, "HISS": 5.97, "r²SCAN": 4.8}, "distance_between_the_minima_u½Å": {"HSE06": 2.5, "DD-r²SCAN": 2.59, "HISS": 2.54, "r²SCAN": 2.48}, "longest_move_of_an_atom_Å": {"HSE06": 0.16, "DD-r²SCAN": 0.17, "HISS": 0.17, "r²SCAN": 0.16}, "part_of_each_relaxation_energy_from_ions_beyond_the_cell_eV": 0.21, "states": [{"charge": -1, "net_spin_μB": 0, "structure_in_HSE06": "One Si lies between the sites, with 3 N at 1.86 to 1.90 Å. One Hf lies 0.44 Å from a 4-fold site of Si, with 1 O at 1.90 Å and 4 N at 2.01 to 2.49 Å. One O lies 0.45 Å from a 3-fold site of N, with 1 Si at 1.59 Å and 1 Hf at 1.90 Å. A 4-fold site of Si is empty, 1.46 Å from the Si, 2.58 Å from the Hf and 1.76 Å from the O.", "relaxation_energy_eV": {"HSE06": 0.68, "DD-r²SCAN": 0.73, "HISS": 0.74, "r²SCAN": 0.65}, "phonon_energy_meV": {"HSE06": 25, "DD-r²SCAN": 26, "HISS": 27, "r²SCAN": 25}, "Huang_Rhys_factor": {"HSE06": 20.0, "DD-r²SCAN": 22.0, "HISS": 22.0, "r²SCAN": 19.0}}, {"charge": -2, "net_spin_μB": 1, "structure_in_HSE06": "One Si lies between the sites, with 3 N at 1.87 to 1.88 Å. One Hf lies 0.60 Å from a 4-fold site of Si, with 1 O at 1.91 Å and 4 N at 2.09 to 2.42 Å. One O lies 0.59 Å from a 3-fold site of N, with 1 Si at 1.57 Å and 1 Hf at 1.91 Å. A 4-fold site of Si is empty, 1.50 Å from the Si, 2.41 Å from the Hf and 1.72 Å from the O.", "relaxation_energy_eV": {"HSE06": 0.67, "DD-r²SCAN": 0.74, "HISS": 0.74, "r²SCAN": 0.63}, "phonon_energy_meV": {"HSE06": 25, "DD-r²SCAN": 26, "HISS": 26, "r²SCAN": 24}, "Huang_Rhys_factor": {"HSE06": 20.0, "DD-r²SCAN": 22.0, "HISS": 22.0, "r²SCAN": 19.0}}], "electron_capture": {"reaction": "Hf_Si–O_N(-1) + e⁻ → Hf_Si–O_N(-2)", "centre": "repulsive", "energy_released_eV": {"HSE06": 0.37, "DD-r²SCAN": 0.97, "HISS": 0.66, "r²SCAN": 0.19}, "barrier_rests_on_an_extended_curve_in": "DD-r²SCAN", "barrier_on_the_curves_eV": {"HSE06": 0.04, "DD-r²SCAN": 0.02, "HISS": 0.0, "r²SCAN": 0.08}, "Marcus's_barrier_eV": {"HSE06": 0.04, "DD-r²SCAN": 0.02, "HISS": 0.0, "r²SCAN": 0.08}, "emitted_light_eV": {"DD-r²SCAN": 0.23}, "absorbed_light_that_frees_the_carrier_eV": {"HSE06": 1.04, "DD-r²SCAN": 1.7, "HISS": 1.4, "r²SCAN": 0.84}, "doubts_on_the_cross_section": "The coupling along the line is very weak, as it is where symmetry forbids it, so other vibrations, or a band just past the edge, may carry the capture. With the coupling at Hf_Si–O_N(-1) instead, HSE06 gives 1.1e-21 cm².", "direct_multiphonon_cross_section_at_300_K_cm²": {"HSE06": 2.3e-20, "DD-r²SCAN": 5.6e-20, "HISS": 7.2e-20, "r²SCAN": 4.2e-21}, "its_range_among_the_hybrids_in_decades": 0.5, "in_HSE06": {"coupling_eV_per_u½Å": 0.0018, "coupling_taken_at": "Hf_Si–O_N(-2)", "Sommerfeld_factor_at_300_K": 0.0019, "coefficient_at_300_K_cm³_per_s": 3.2e-13, "cross_section_cm²": {"150 K": 3.4e-21, "450 K": 5.5e-20}, "its_activation_energy_near_300_K_eV": 0.06}}, "hole_capture": {"reaction": "Hf_Si–O_N(-2) + h⁺ → Hf_Si–O_N(-1)", "centre": "attractive", "energy_released_eV": {"HSE06": 5.4, "DD-r²SCAN": 5.98, "HISS": 5.97, "r²SCAN": 4.8}, "barrier_on_the_curves_eV": {"HSE06": "over 2.5", "DD-r²SCAN": "over 2.5", "HISS": "over 2.5", "r²SCAN": "over 2.5"}, "Marcus's_barrier_eV": {"HSE06": "over 2.5", "DD-r²SCAN": "over 2.5", "HISS": "over 2.5", "r²SCAN": "over 2.5"}, "emitted_light_eV": {"HSE06": 4.72, "DD-r²SCAN": 5.25, "HISS": 5.23, "r²SCAN": 4.15}, "its_width_at_0_K_eV": {"HSE06": 0.46, "DD-r²SCAN": 0.47, "HISS": 0.47, "r²SCAN": 0.46}, "absorbed_light_that_frees_the_carrier_eV": {"DD-r²SCAN": 6.72}, "doubts_on_the_cross_section": "In HSE06 the capture releases over three times its relaxation energy, where one vibration gives far too little, and other routes usually take over. An attractive centre often captures much faster through its hydrogen-like states.", "direct_multiphonon_cross_section_at_300_K_cm²": {"HSE06": "under 1e-24", "DD-r²SCAN": "under 1e-24", "HISS": "under 1e-24", "r²SCAN": "under 1e-24"}, "in_HSE06": {"coupling_eV_per_u½Å": 0.0089, "coupling_taken_at": "Hf_Si–O_N(-1)", "Sommerfeld_factor_at_300_K": 41.0}}, "agreement_between_methods": {"the_level_lies": {"in the gap's upper half": "HSE06, DD-r²SCAN, HISS and r²SCAN"}, "the_lower_barrier_on_the_curves_is": {"the electron's": "HSE06, DD-r²SCAN, HISS and r²SCAN"}, "the_electron's_capture_is": {"not inverted": "HSE06, HISS and r²SCAN", "inverted": "DD-r²SCAN"}, "the_hole's_capture_is": {"inverted": "HSE06, DD-r²SCAN, HISS and r²SCAN"}, "range_of_λ_among_the_hybrids_as_percent_of_its_mean": 10}, "atoms_in_HSE06": {"orbital_that_takes_the_carrier": "By Löwdin's projections at x = 0.5 and one k-point, which can make like atoms differ, it has 70% on Hf1 (mostly d), and 3% on the half of the atoms that is furthest from the defect.", "bonds_and_near_distances_that_change_most_Å_from_-1_to_-2": ["N6–Hf1 2.128 → 2.248", "N5–Hf1 2.008 → 2.093", "N4–Hf1 2.007 → 2.092", "N3–Hf1 2.486 → 2.423", "N4–Si3 1.696 → 1.663", "N5–Si4 1.696 → 1.663"], "columns": "atom | place at x = 0, in Å from the defect's middle | move to x = 1, in Å | moments at x = 0 and 1, in μB | Bader charges likewise", "nearest_atoms": ["Si1 | 1.61 -1.27 0.00 | 0.04 -0.01 0.00 | 0.00 0.01 | 1.68 1.68", "Hf1 | -0.59 1.81 0.00 | 0.04 -0.16 0.00 | 0.00 0.57 | 2.55 2.18", "O1 | -1.32 0.06 0.00 | -0.02 -0.14 0.00 | 0.00 0.01 | -1.51 -1.54", "Si2 | -2.84 -0.40 -0.01 | -0.04 -0.02 0.00 | 0.00 0.01 | 3.23 3.23", "N1 | 0.49 -1.63 -1.44 | 0.03 0.00 0.00 | 0.00 0.00 | -2.37 -2.38", "N2 | 0.49 -1.63 1.45 | 0.03 0.00 0.00 | 0.00 0.00 | -2.37 -2.38", "N3 | 1.60 0.63 0.00 | 0.04 -0.03 0.00 | 0.00 0.02 | -2.37 -2.40", "N4 | 0.08 2.70 1.68 | -0.01 0.07 -0.01 | 0.00 0.04 | -2.22 -2.30", "N5 | 0.08 2.70 -1.67 | -0.01 0.07 0.01 | 0.00 0.04 | -2.22 -2.30", "N6 | -2.46 2.83 0.00 | -0.02 -0.02 0.00 | 0.00 0.02 | -2.25 -2.30", "N7 | -2.67 -2.10 -0.01 | -0.08 -0.03 0.00 | 0.00 0.00 | -2.40 -2.40", "Si3 | 1.41 3.73 1.51 | -0.01 0.01 -0.01 | 0.00 0.01 | 3.19 3.19", "Si4 | 1.41 3.73 -1.51 | -0.01 0.01 0.01 | 0.00 0.01 | 3.19 3.19"]}, "curves_in_HSE06": {"columns": "x | Q in u½Å | the cell's energy in eV above its own minimum, of Hf_Si–O_N(-1) | of Hf_Si–O_N(-2). Brackets mark a point that the curve leaves out, as one charge's electrons are changing their state there or before it, and a dash one that wasn't obtained.", "points": ["-2.31 | -5.76 | 2.597 | –", "-1.69 | -4.22 | 1.398 | –", "-1.11 | -2.77 | 0.601 | –", "-0.54 | -1.35 | 0.142 | (0.878)", "0.00 | 0.00 | 0.000 | 0.462", "0.25 | 0.62 | 0.030 | 0.262", "0.50 | 1.25 | 0.120 | 0.117", "0.75 | 1.87 | 0.267 | 0.029", "1.00 | 2.50 | 0.471 | 0.000", "1.55 | 3.86 | 1.103 | 0.139", "2.14 | 5.34 | 2.053 | 0.593", "2.76 | 6.89 | 3.314 | 1.388", "3.44 | 8.58 | 4.942 | 2.584"]}, "host_crystal": {"primitive_cell_Å": ["0.0000 0.0000 -2.9061", "3.8027 -6.5865 0.0000", "-7.6055 0.0000 0.0000"], "supercell_matrix": [[0, 2, 1], [0, 1, -1], [-4, -1, 0]], "nearest_image_Å": 13.2, "means_over_directions_in_r²SCAN": {"optical_permittivity": 4.02, "static_permittivity": 7.75, "mean_longitudinal_optical_phonon_meV": 130}, "masses_of_one_band_and_valley_in_HSE06": {"electron": {"density_of_states": 0.71, "harmonic_mean": 0.47}, "hole": {"density_of_states": 1.0, "harmonic_mean": 0.96}}}, "notes_on_the_results": {"notes_with_values_in_HSE06_unless_they_name_another_method": ["This Hf_Si–O_N(-2) lies 0.20 eV above the lowest that was found at that charge, and so is metastable. The level between the two charges' lowest states is at 5.20 eV from the valence band's edge.", "Hf_Si–O_N(-2) is never the lowest charge (a negative U), by at least 0.80 eV: -1 and -3 are equal at 4.41 eV from the valence band's edge, though their lowest states and its own aren't all on one kind of site."]}, "run_times": ["HSE06 relaxation and search for lower electronic states in our DFT code, 4 runs (168 atoms): 18 to 38 s each on one H100.", "HSE06 in our DFT code: both charges' relaxations, the points of both curves, and the searches for lower electronic states (168 atoms): 154 s on one H100.", "HSE06 relaxation of the perfect supercell, and band edges in the primitive cell, in our DFT code (168 atoms): 12 s on one H200.", "HSE06 electron–phonon couplings with the band edges in our DFT code (168 atoms): 115 s on one H100.", "DD-r²SCAN in our DFT code: both charges' relaxations, the points of both curves, and the searches for lower electronic states (168 atoms): 248 s on one H100.", "DD-r²SCAN relaxation of the perfect supercell, and band edges in the primitive cell, in our DFT code (168 atoms): 16 s on one H200.", "HISS in our DFT code: both charges' relaxations, the points of both curves, and the searches for lower electronic states (168 atoms): 251 s on one H100.", "HISS relaxation of the perfect supercell, and band edges in the primitive cell, in our DFT code (168 atoms): 27 s on one H200.", "r²SCAN in our DFT code: both charges' relaxations, the points of both curves, and the searches for lower electronic states (168 atoms): 644 s on 32 vCPUs (Intel Xeon 6975P-C).", "r²SCAN relaxation of the perfect supercell, and band edges in the primitive cell, in our DFT code (168 atoms): 9 s on 32 vCPUs (AMD EPYC)."]}